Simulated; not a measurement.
{"formula": "Cs3SbCl7", "space_group": "P4/mbm", "property": "orbital make-up of the electronic states", "method": {"name": "r²SCAN+rVV10, with Löwdin's projections of the states", "program": "our DFT code", "known_error": "In our tests on 61 crystals, our DFT code and VASP agreed within 0.05 eV on a centre and 1 point on a share nine times in ten, but another choice of orbitals often changes a share by 10 to 60% of itself, and typically moves a centre by 0.1 eV, or by 0.3 for an early metal's d and 0.7 for a metal's p."}, "notes": ["Our DFT code projects the states on free atoms' orbitals, made orthogonal by Löwdin's method, and our own script averages over energy, so counts and shares are approximate.", "A shell's centre is the mean energy of the middle 80% of its filled states, over all its element's atoms, and its marks are the means around their 10% and 90% points. Its count includes its share of the bonds, so a formally empty shell has one too.", "Energies are from the valence-band top, and states are counted down to −17 eV. A shell may have gaps between its marks, so its centre is a mean and needn't be a level. Weight in a distant band can pull a mark far out, and the centre too.", "The shares of the highest filled and the lowest empty state are means over any states that are degenerate with them. Those within 0.3 eV can differ, since a flatter band nearby can outweigh that state.", "The rest of the states lies in shells that aren't named, such as most elements' outer s, or in no orbital, as between the atoms. Most metals' empty p shells aren't projected on, so their neighbours' counts and shares take in part of that weight.", "The empty d shell of Cs isn't projected on, so the other atoms' shares take in part of that weight.", "These states are calculated without spin–orbit coupling, which would split Cs 5p and Sb 5p.", "The remaining notes are on the crystal's structure and ground state.", "r²SCAN+rVV10 can choose the wrong magnetic order, or give one to a crystal that really has none."], "caution": "The crystal's structure or ground state is in some doubt; see the notes after the results.", "values": {"filled_shells": {"Cs 5p": {"electrons_per_atom": 6.0, "centre_eV": -7.32, "lower_mark_eV": -7.6, "upper_mark_eV": -7.0}, "Sb 5s": {"electrons_per_atom": 1.7, "centre_eV": -9.0, "lower_mark_eV": -16.2, "upper_mark_eV": 0.0}, "Sb 5p": {"electrons_per_atom": 2.1, "centre_eV": null, "lower_mark_eV": null, "upper_mark_eV": -4.8}, "Cl 3p": {"electrons_per_atom": 5.5, "centre_eV": -2.61, "lower_mark_eV": -4.7, "upper_mark_eV": -1.0}}, "shares_within_0.3_eV_of_the_valence_band_top_percent": {"Cl 3p": 67, "Sb 5s": 29, "the rest": 4}, "shares_within_0.3_eV_of_the_conduction_band_bottom_percent": {"Cl 3p": 67, "Sb 5s": 30, "the rest": 4}, "shares_of_the_highest_filled_state_percent": {"Cl 3p": 68, "Sb 5s": 29, "the rest": 3}, "shares_of_the_lowest_empty_state_percent": {"Cl 3p": 66, "Sb 5s": 30, "the rest": 3}}, "structure": {"cell": {"a": 10.089, "c": 7.3}, "sites": [["Cs", "2a", 0, 0, 0], ["Cs", "4h", 0.1764, 0.6764, 0.5], ["Sb", "2d", 0, 0.5, 0], ["Cl", "2b", 0, 0, 0.5], ["Cl", "4g", 0.1753, 0.6753, 0], ["Cl", "8k", 0.3776, 0.8776, 0.2479]], "relaxed_in": "r²SCAN+rVV10", "starting_structure": "a calculated one from the Alexandria database"}, "ground_state": {"method": "r²SCAN+rVV10", "program": "our DFT code", "energy_above_hull_meV_per_atom": 45, "magnetic_order": "antiferromagnetic"}, "notes_on_the_results": {"notes": ["Part of Sb 5p lies far down, among the s bands, which pull its lower mark down to −15.4 eV, and can pull its centre too, which comes out at −7.17 eV, so neither is given as a value.", "The highest energy at which Cs 5p holds most of the states is −7.07 eV, and the next band begins 1.85 eV above that.", "The remaining notes are on the crystal's structure and ground state.", "In r²SCAN+rVV10, a gap as narrow as this crystal's is often half the real one, or less.", "By the formula's charges, its Sb has a partly filled s shell, so in the real crystal those ions may split into two valences, and have no moments. In our tests the lowest forms of BaBiO₃, SrBiO₃ and BiO₂ had two Bi sites and no moments."]}, "run_times": {"this_property": ["Our DFT code, r²SCAN+rVV10 single point with density of states (44 atoms, 3×3×3 k-mesh, 144-point k-mesh for the density of states, spin-polarised): 3.8 min on 16 vCPUs (Intel Xeon)."]}}